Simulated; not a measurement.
{"formula": "RhSn4", "space_group": "P3_121", "property": "surface energy and work function", "of": {"face": "(0 0 0 1)", "termination": "half a plane of Sn, with Sn at 0.86 Å beneath it as cut"}, "method": {"name": "r²SCAN on a slab", "program": "dft", "known_error": "In our r²SCAN tests, work functions were 0.2 eV too low on average and up to 0.7 (37 faces of 16 crystals), and five elements' mean surface energies within 21% of measurement; compounds' are untested."}, "notes": ["The surface stress is rough: in our test on one face of a metal, it went from 0.8 to 1.9 N/m with the mesh and the thickness.", "The cut leaves half of one plane on each side, and a face that ends in a whole plane can have very different values.", "The cut breaks 17.3 Sn–Sn (3.00 to 3.37 Å) and 9.9 Rh–Sn (2.73 to 2.85 Å) bonds per nm², for the two new faces together.", "The slab is bare and stoichiometric. A learned potential (PET-OMat) chose its cut and starting positions, from which r²SCAN relaxed it. A reconstruction may have been missed, and no other thickness was tried.", "The values leave out spin–orbit coupling.", "The remaining notes are on the crystal's structure and ground state.", "r²SCAN puts grey tin, the reference for Sn, about 0.1 eV per atom too far below white tin, the metal (against the real difference in Mehl et al., arXiv:2010.07168). So a metal's formation energy can be about 0.1 eV too high for each Sn atom, as our fit to measured intermetallics also finds, with a wide scatter. That changes its energy above the hull only where elemental Sn is a competing phase."], "structure": {"cell": {"a": 6.833, "c": 8.653}, "sites": [["Rh", "3a", 0.3113, 0, "1/3"], ["Sn", "3b", 0.0828, 0, "5/6"], ["Sn", "3b", 0.627, 0, "5/6"], ["Sn", "6c", 0.2371, 0.497, 0.9322]], "relaxed_in": "r²SCAN", "starting_structure": "a calculated one from the Materials Cloud three-dimensional crystals database, as copied in the data set Massive Atomic Diversity", "slab": {"atoms": 60, "thickness_A": 17.3, "surface_cell": {"a": 6.83, "b": 11.83, "gamma": 90.0}}}, "values": {"surface_energy_J_per_m2": 0.86, "work_function_eV": 4.44, "tensile_surface_stress_averaged_over_directions_N_per_m": 0.2, "outer_atoms_move_out_from_slab_middle_A": {"Sn": {"least": -0.07, "greatest": 0.04}}}, "ground_state": {"method": "r²SCAN", "program": "dft", "energy_above_hull_meV_per_atom": 25, "magnetic_order": "none"}, "notes_on_the_results": {"notes": ["Another cut of this face gives 0.87 J/m², as the mean of its two sides."]}, "run_times": {"this_property": ["The learned potential PET-OMat, first guess at the structure, which DFT may not use (15 atoms): 10 s on 4 vCPUs (AMD EPYC).", "The learned potential PET-OMat, screening and relaxations of candidate slabs, 3 runs (at most 112 atoms): from 55 s (1 face) to 3.5 min (12 faces) on 16 vCPUs (AMD EPYC), summing to 6.0 min.", "r²SCAN relaxation in a fixed cell, 6 runs (cell with vacuum): from 8.8 min (30 atoms, 30 k-points, 10 steps) to 4.7 h (90 atoms, 12 k-points, 14 steps) on 16 vCPUs (AMD EPYC), summing to 6.6 h.", "r²SCAN single point, 11 runs: from 19 s (15 atoms, 8×8×8 k-mesh) to 19 min (60 atoms, 32 k-points, cell with vacuum) on 16 vCPUs, summing to 53 min.", "r²SCAN single point (90 atoms, 20 k-points, cell with vacuum): 18 min on 32 vCPUs (AMD EPYC).", "Together these used 131 vCPU-hours.", "These runs were for 6 cuts of its faces together."]}}